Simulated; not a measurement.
{"formula": "C10H12N4O5S", "space_group": "P1", "property": "band gap", "method": {"name": "HSE06, without phonons or spin–orbit coupling, but for the values that name the coupling", "program": "dft", "known_error": "In our tests on crystals of molecules or rare-gas atoms, HSE06's gap was 2 to 4.6 eV narrower than our G₀W₀'s and 3.8 narrower than one measured band gap, though 0.3 above one edge of absorption."}, "notes": ["HSE06's band edges were sought on its k-mesh, at points where the ground state's bands lie at or near their edges, and where its own levels pointed to a narrower gap. So a place that symmetry doesn't fix is usually taken from those bands, and is only rough.", "Coordinates of k are in the reciprocal axes of the conventional cell."], "structure": {"cell": {"a": 5.15, "b": 7.134, "c": 8.774, "alpha": 110.72, "beta": 96.67, "gamma": 99.23}, "sites": [["C", "1a", 0, 0, 0], ["C", "1a", 0.0089, 0.8772, 0.546], ["C", "1a", 0.0199, 0.1002, 0.5761], ["C", "1a", 0.0502, 0.2895, 0.2551], ["C", "1a", 0.0657, 0.7238, 0.7418], ["C", "1a", 0.1162, 0.1026, 0.1671], ["C", "1a", 0.3089, 0.8039, 0.0244], ["C", "1a", 0.73, 0.7622, 0.5415], ["C", "1a", 0.7411, 0.2261, 0.0029], ["C", "1a", 0.7757, 0.6379, 0.6499], ["H", "1a", 0.0751, 0.8022, 0.4293], ["H", "1a", 0.1771, 0.6028, 0.7274], ["H", "1a", 0.2764, 0.2994, 0.535], ["H", "1a", 0.4329, 0.567, 0.3765], ["H", "1a", 0.4773, 0.2151, 0.8077], ["H", "1a", 0.5205, 0.4341, 0.9833], ["H", "1a", 0.6046, 0.8695, 0.5934], ["H", "1a", 0.6361, 0.6471, 0.735], ["H", "1a", 0.7554, 0.4774, 0.5696], ["H", "1a", 0.7793, 0.4645, 0.2332], ["H", "1a", 0.8873, 0.108, 0.4723], ["H", "1a", 0.9443, 0.1713, 0.6901], ["O", "1a", 0.1518, 0.412, 0.4012], ["O", "1a", 0.1878, 0.8642, 0.6778], ["O", "1a", 0.2878, 0.2026, 0.5902], ["O", "1a", 0.4369, 0.6711, 0.98], ["O", "1a", 0.6094, 0.6383, 0.3726], ["N", "1a", 0.1042, 0.8321, 0.9228], ["N", "1a", 0.5503, 0.2896, 0.9312], ["N", "1a", 0.8149, 0.0551, 0.9164], ["N", "1a", 0.8556, 0.342, 0.1649], ["S", "1a", 0.3583, 0.9867, 0.2295]], "relaxed_in": "r²SCAN+rVV10", "starting_structure": "a measured one from the Crystallography Open Database"}, "values": {"band_gap_eV": 4.18, "gap_type": "indirect", "valence_top_at": "zone-boundary point k = (0, 0.5, −0.5)", "conduction_bottom_at": "zone-boundary point k = (0.5, −0.5, 0)", "least_direct_gap_eV": 4.27, "least_direct_gap_at": "near k = (0.25, 0.22, −0.6)", "band_gap_with_spin_orbit_eV": 4.18}, "ground_state": {"method": "r²SCAN+rVV10", "program": "dft", "energy_above_hull_meV_per_atom": 192, "band_gap_eV": 3.39, "magnetic_order": "none"}, "notes_on_the_results": {"notes": ["Spin–orbit coupling doesn't change the gap in r²SCAN on this structure, and so is taken not to change HSE06's."]}, "run_times": {"this_property": ["HSE06 single point with band energies (32 atoms, 24 k-points, bands at 5 k-points): 21 s on 16 vCPUs (AMD EPYC).", "r²SCAN single point, 2 runs (32 atoms): 7 s (45 k-points) and 19 s (140 k-points) on 16 vCPUs (AMD EPYC).", "r²SCAN single point with band energies, 3 runs (32 atoms, 45 k-points): from 9 s (bands at 15 k-points) to 17 s (bands at 150 k-points) on 16 vCPUs (AMD EPYC), summing to 41 s.", "r²SCAN+SOC single point with band energies (32 atoms, 45 k-points, with a search for the band edges over many further k-points): 59 s on 16 vCPUs (AMD EPYC).", "Together these used 39 vCPU-minutes.", "Of these, the runs added for a study of the band edges with spin–orbit coupling (methods run: r²SCAN, r²SCAN+SOC) used 34 vCPU-minutes.", "A calculation may also rest on runs that weren't added for it."]}}